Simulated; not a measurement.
{"formula": "Sr6PdBi2", "space_group": "P-62m", "property": "plasma frequency and Fermi velocity", "method": {"name": "r²SCAN+rVV10", "program": "The DFT code and BoltzTraP2 26.3.1", "known_error": "In our tests on 28 metals, its plasma frequencies missed the measured ones by 13% in the median and were mostly too high, most of all in the magnets Fe and FeSn, at 1.7 and 2.6 times the measured."}, "notes": ["BoltzTraP2 interpolated the bands from 2380 irreducible k-points. The sums over the Fermi surface are at 300 K, without spin–orbit coupling. The plasma frequency is Drude's, unscreened. All electrons are taken to have one mean free path λ, which isn't calculated. Correlations that make electrons heavier are left out.", "These are the figures of the magnetic order that is given, and can change much with that order."], "caution": "Some of these results are doubtful; see the notes after them.", "values": {"plasma_frequency_eV": 1.26, "rms_fermi_velocity_1e5_m_per_s": 2.46, "resistivity_times_mean_free_path_1e-16_ohm_m2": 88.1, "lowest_plasma_frequency_eV": 0.51, "highest_plasma_frequency_eV": 2.06, "resistivity_times_mean_free_path_along_best_axis_1e-16_ohm_m2": 34.1, "resistivity_times_mean_free_path_along_worst_axis_1e-16_ohm_m2": 423, "spin_polarisation_of_current_percent": 5}, "structure": {"cell": {"a": 8.901, "c": 4.808}, "sites": [["Sr", "3f", 0.4103, 0, 0], ["Sr", "3g", 0.7549, 0, 0.5], ["Pd", "1a", 0, 0, 0], ["Bi", "2d", "1/3", "2/3", 0.5]], "relaxed_in": "r²SCAN+rVV10", "starting_structure": "a calculated one from the Alexandria database"}, "ground_state": {"method": "r²SCAN+rVV10", "program": "dft", "energy_above_hull_meV_per_atom": 78, "magnetic_order": "ferromagnetic", "kind_of_order_is_decided_in_this_method": false}, "notes_on_the_results": {"notes": ["The plasma frequency is 0.51 eV in the ab plane and 2.06 along c, with a root mean square of 1.26.", "The resistivity times λ is 423 × 10⁻¹⁶ Ω m² in the ab plane and 34.1 along c, with a harmonic mean of 88.1.", "The mean plasma frequency is 0.91 eV for the majority spin and 0.87 eV for the minority spin, which add in squares. In these sums the two spins have 0.07 and 0.30 states per eV and atom, with root-mean-square velocities of 4.13 and 1.88 × 10⁵ m/s. With one relaxation time, the current's spin polarisation is 5%, in favour of the majority spin.", "Its free electrons move almost only along one direction. Such a metal often opens a gap by a Peierls distortion, which needs a larger cell or less symmetry than the relaxation allows.", "The remaining notes are on the crystal's structure and ground state.", "The magnetic order is undecided, since a rougher run with opposed spins, which are slight within the atomic spheres, ended near or below parallel spins and wasn't followed up. DFT often gives a metal weak moments that the real one lacks, so this one's may not be real."]}, "run_times": {"this_property": ["r²SCAN+rVV10 single point with band energies, 13 runs (9 atoms, 360 k-points, spin-polarised): from 22 s (bands at 160 k-points) to 2.2 min (bands at 960 k-points) on 16 vCPUs, summing to 14 min.", "BoltzTraP2, band interpolation and Boltzmann transport, 6 runs (9 atoms, 8 bands): from 2 s (36 irreducible k-points) to 48 s (2,380 irreducible k-points) on 4 vCPUs, summing to 70 s.", "Together these used 3.8 vCPU-hours."]}}